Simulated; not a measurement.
{"material": "amorphous SiO₂/largely crystalline HfO₂ with an oxide layer of 75% Lu and 25% Rb", "family": "dipole layers between amorphous silica and largely crystalline hafnia", "design": {"dopant": "Rb", "codopant": "Lu", "share": 75}, "added_cations_1e14_per_cm2": {"Lu": 5.44, "Rb": 1.81}, "method": "Learned potentials made this structure. NEP89 quenched the two films, and PET-MAD relaxed them, and then, with every mass set to 25 u, melted the middle of the stack at 5000 K, held it at 3200 K for 4.5 ps, cooled it to 1400 K in 9 ps and then to 100 K, and relaxed it. r²SCAN at 500 eV (PAW, Γ point, dipole correction) then relaxed it for up to 12 steps, towards 0.12 eV/Å. Atoms tagged 0 stayed where the potentials put them, and those tagged 2 moved as one body. The undoped stacks' and crystalline oxides' values were calculated beforehand in the DFT code, with the same PAW files. A threshold shift is the vacuum step of a blank, which is the same stack with a layer of HfO₂, less this stack's.", "check_against_measurements": "This method missed its check: for six elements, differences between mean shifts were 0.32 V off, where 0.25 was allowed and predicting no change gives 0.44. That supports a large change's direction, and not its size. The other quantities are unchecked. No measured shift was compared for Lu. No measured shift was compared for Rb.", "limits": "There is no silicon channel, gate metal or fixed charge, and the layer was put at the interface by hand. The potentials have no explicit long-range electrostatics. PET-MAD's energies favour large dipoles more than r²SCAN's do, so it probably exaggerates differences between layers. The slab's free faces can set its gap. The melt's height is fixed by an assumed volume for each oxide, which the added thickness mostly repeats.", "note": "This is one small glass. Its step scatters from glass to glass by 0.6 to 1.2 V, depending on the layer, so only the mean of many is a prediction. A state's shares are as the DFT code divides it among the atoms, and another division would give other shares.", "zero_of_the_shifts": "The blank only adds HfO₂ to HfO₂, which should shift nothing, yet its vacuum step lies 0.26 ± 0.05 V from that of the stack with no layer, for an unknown cause. So the zero of these shifts is unsure by about that much, and those from the blank were mostly more negative than the measured ones.", "threshold_shift_of_all_cells_V": {"mean": -0.663, "standard_error": 0.092, "cells": 127, "mean_from_the_stack_with_no_layer": -0.401}, "r2SCAN": {"vacuum_step_hafnia_less_silica_eV": -2.148, "slab_gap_eV": 3.514, "highest_filled_state_shares": {"O": 0.88, "Si": 0.02, "Hf": 0.0, "Lu": 0.09, "Rb": 0.0}, "lowest_empty_state_shares": {"O": 0.4, "Si": 0.0, "Hf": 0.6, "Lu": 0.0, "Rb": 0.0}, "threshold_shift_V": 0.468, "largest_force_left_eV_per_angstrom": 0.06, "dopants": {"Lu": {"effective_coordination_number": 5.12, "oxygen_bond_angstrom": 2.175, "share_of_its_oxygens_on_Si": 0.46, "share_of_its_oxygens_on_Hf": 0.62}, "Rb": {"effective_coordination_number": 6.29, "oxygen_bond_angstrom": 2.991, "share_of_its_oxygens_on_Si": 0.92, "share_of_its_oxygens_on_Hf": 0.31}}, "Si_O_Si_bridges": 41, "oxygens_on_one_Si": 14, "O_O_bonds": 0}, "structure_from_the_learned_potentials": {"cell_angstrom": [10.5, 10.5, 29.0], "elements": "O O Si O O Si O Si Si O O O Si O O O O O O O O O O Si O O O O O Si Si O Si Si O O O O Si O O O O Si Si O Si Si Si O O Si Si O Si O O O Si O O O Si O Si O O Si O O O Si O O Hf O O O Hf O Hf O O O O O O Hf O O Hf O O O O O Hf O Hf O Hf O Hf O Hf Hf O Hf Hf Hf O Hf O O Hf O O Hf O Hf O Hf O O O O O O O O Hf Hf O Hf O O O O Hf O Hf O O O Lu O Lu O O Rb O O O O Lu Lu Lu O Rb O O Lu", "tags": "101110010000011110111100011001100101111000100010100000101101001000011010121221211211122112111121122211222212222121212122112212211112111222211212111111111111111111", "positions_angstrom": [[6.637, 7.034, 11.025], [4.267, 9.809, 8.681], [2.097, 2.615, 10.448], [1.694, 2.455, 13.776], [0.867, 1.903, 11.303], [1.011, 0.326, 6.634], [6.202, 9.382, 6.76], [7.41, 0.624, 14.638], [4.406, 6.244, 7.102], [1.91, 1.123, 5.532], [3.037, 5.492, 7.493], [6.726, 3.792, 5.073], [10.164, 8.204, 6.521], [1.224, 6.761, 9.797], [8.425, 4.589, 13.601], [0.722, 7.999, 12.04], [8.528, 3.391, 11.322], [7.624, 4.59, 7.491], [2.19, 9.279, 10.275], [7.444, 0.719, 13.024], [2.771, 3.548, 11.668], [2.916, 1.318, 9.88], [8.337, 10.475, 7.751], [10.288, 6.881, 9.062], [7.386, 8.302, 8.799], [1.838, 3.694, 9.241], [7.96, 9.357, 11.163], [5.408, 3.419, 7.354], [9.9, 5.67, 8.056], [1.846, 7.789, 10.937], [6.874, 10.496, 11.692], [10.489, 1.35, 7.339], [3.357, 1.663, 6.059], [1.874, 3.955, 13.004], [8.288, 2.269, 6.419], [2.555, 4.83, 14.143], [5.225, 6.932, 14.095], [2.923, 4.379, 17.098], [7.765, 7.918, 10.327], [9.252, 4.658, 5.569], [2.946, 2.609, 7.34], [0.332, 9.541, 5.908], [6.807, 1.303, 10.701], [2.288, 4.052, 7.668], [7.985, 3.82, 6.1], [8.599, 2.178, 9.055], [7.634, 2.612, 10.245], [4.647, 9.438, 7.14], [2.799, 10.311, 9.22], [0.233, 6.815, 5.886], [1.908, 10.267, 7.858], [6.268, 4.406, 8.344], [8.918, 1.454, 7.657], [4.84, 5.424, 5.736], [0.6, 1.514, 12.893], [10.433, 8.205, 8.135], [3.25, 7.224, 11.479], [6.512, 3.728, 9.78], [7.622, 9.087, 7.414], [9.15, 7.081, 10.2], [4.16, 0.255, 6.286], [5.475, 5.844, 8.311], [9.349, 3.684, 12.694], [4.175, 7.852, 6.892], [10.364, 5.351, 6.524], [8.543, 8.26, 6.361], [1.026, 4.237, 6.667], [5.098, 6.484, 15.642], [5.463, 9.79, 11.961], [4.233, 2.712, 5.142], [9.689, 2.204, 13.301], [5.255, 3.833, 5.758], [8.24, 7.67, 13.989], [6.648, 0.811, 23.867], [7.44, 8.548, 15.523], [6.651, 4.31, 23.877], [1.396, 0.809, 23.868], [5.692, 9.814, 18.079], [2.692, 9.551, 23.499], [0.169, 9.206, 18.217], [6.73, 6.204, 19.799], [9.418, 2.559, 22.108], [5.427, 0.912, 20.202], [3.232, 2.24, 19.059], [3.667, 7.002, 16.297], [9.089, 7.811, 23.92], [6.696, 6.057, 21.915], [6.877, 2.372, 19.782], [5.575, 2.664, 18.005], [6.692, 9.56, 21.91], [1.487, 6.038, 19.855], [0.706, 0.786, 20.228], [0.206, 7.702, 20.312], [5.84, 4.243, 20.243], [6.697, 2.567, 21.913], [3.051, 9.895, 18.571], [9.727, 4.334, 17.895], [1.444, 6.055, 21.915], [2.694, 2.554, 23.501], [6.648, 7.812, 23.869], [6.754, 9.725, 19.806], [7.996, 0.744, 19.808], [7.944, 9.557, 23.494], [4.164, 9.553, 22.108], [0.03, 0.808, 22.394], [7.945, 2.557, 23.498], [8.505, 5.703, 19.032], [7.945, 6.058, 23.5], [2.693, 6.052, 23.503], [0.03, 7.808, 22.394], [3.838, 7.805, 23.926], [4.261, 0.857, 18.002], [3.842, 4.303, 23.927], [8.296, 4.841, 16.492], [5.279, 7.805, 22.398], [7.866, 8.099, 19.442], [4.167, 6.055, 22.115], [1.418, 2.606, 19.78], [1.396, 7.804, 23.87], [0.033, 4.308, 22.398], [2.787, 4.516, 19.978], [1.431, 9.406, 19.655], [9.089, 0.805, 23.919], [9.416, 9.559, 22.102], [5.212, 5.924, 18.492], [3.837, 0.8, 23.921], [1.447, 2.564, 21.914], [2.655, 7.545, 19.414], [0.168, 4.256, 20.156], [6.186, 10.131, 15.073], [6.858, 3.541, 16.541], [5.284, 4.307, 22.402], [0.474, 6.092, 18.067], [4.173, 4.177, 18.61], [3.356, 1.35, 16.362], [4.169, 2.557, 22.114], [1.443, 9.556, 21.912], [9.092, 4.306, 23.921], [5.278, 0.805, 22.396], [5.496, 7.89, 20.247], [9.522, 7.61, 18.434], [1.4, 4.307, 23.876], [8.058, 3.108, 18.281], [9.417, 6.058, 22.111], [9.264, 5.955, 14.957], [0.352, 4.408, 12.561], [10.169, 8.752, 13.587], [0.262, 4.488, 15.993], [0.777, 0.041, 13.386], [5.711, 4.322, 12.705], [8.82, 7.588, 16.613], [8.679, 10.206, 15.124], [0.57, 2.738, 17.946], [5.515, 4.887, 15.826], [5.091, 7.746, 12.151], [1.843, 6.01, 15.812], [4.39, 7.986, 18.213], [7.199, 2.101, 15.281], [3.488, 10.113, 14.208], [0.49, 7.254, 14.837], [6.069, 7.456, 16.535], [1.839, 2.857, 16.143]]}, "structure_after_r2SCAN": {"cell_angstrom": [10.5, 10.5, 29.0], "elements": "O O Si O O Si O Si Si O O O Si O O O O O O O O O O Si O O O O O Si Si O Si Si O O O O Si O O O O Si Si O Si Si Si O O Si Si O Si O O O Si O O O Si O Si O O Si O O O Si O O Hf O O O Hf O Hf O O O O O O Hf O O Hf O O O O O Hf O Hf O Hf O Hf O Hf Hf O Hf Hf Hf O Hf O O Hf O O Hf O Hf O Hf O O O O O O O O Hf Hf O Hf O O O O Hf O Hf O O O Lu O Lu O O Rb O O O O Lu Lu Lu O Rb O O Lu", "tags": "101110010000011110111100011001100101111000100010100000101101001000011010121221211211122112111121122211222212222121212122112212211112111222211212111111111111111111", "positions_angstrom": [[6.625, 6.991, 10.985], [4.267, 9.809, 8.681], [2.042, 2.59, 10.411], [1.659, 2.407, 13.722], [0.812, 1.867, 11.258], [1.011, 0.326, 6.634], [6.202, 9.382, 6.76], [7.363, 0.466, 14.528], [4.406, 6.244, 7.102], [1.91, 1.123, 5.532], [3.037, 5.492, 7.493], [6.726, 3.792, 5.073], [10.164, 8.204, 6.521], [1.24, 6.731, 9.768], [8.266, 4.287, 13.707], [0.735, 7.958, 11.992], [8.453, 3.278, 11.346], [7.624, 4.59, 7.491], [2.22, 9.236, 10.262], [7.258, 0.775, 12.941], [2.661, 3.552, 11.63], [2.9, 1.299, 9.893], [8.337, 10.475, 7.751], [10.288, 6.881, 9.062], [7.386, 8.302, 8.799], [1.796, 3.672, 9.217], [7.913, 9.34, 11.161], [5.408, 3.419, 7.354], [9.9, 5.67, 8.056], [1.872, 7.747, 10.912], [6.798, 10.475, 11.603], [10.489, 1.35, 7.339], [3.357, 1.663, 6.059], [1.785, 3.924, 12.98], [8.288, 2.269, 6.419], [2.539, 4.798, 14.064], [5.573, 7.017, 14.176], [2.978, 4.301, 16.984], [7.759, 7.899, 10.318], [9.252, 4.658, 5.569], [2.946, 2.609, 7.34], [0.332, 9.541, 5.908], [6.729, 1.243, 10.572], [2.288, 4.052, 7.668], [7.985, 3.82, 6.1], [8.599, 2.178, 9.055], [7.583, 2.561, 10.21], [4.647, 9.438, 7.14], [2.799, 10.292, 9.218], [0.233, 6.815, 5.886], [1.908, 10.267, 7.858], [6.268, 4.406, 8.344], [8.918, 1.454, 7.657], [4.84, 5.424, 5.736], [0.604, 1.421, 12.838], [10.433, 8.205, 8.135], [3.262, 7.171, 11.498], [6.491, 3.715, 9.775], [7.622, 9.087, 7.414], [9.152, 7.079, 10.2], [4.16, 0.255, 6.286], [5.475, 5.844, 8.311], [9.232, 3.487, 12.743], [4.175, 7.852, 6.892], [10.364, 5.351, 6.524], [8.543, 8.26, 6.361], [1.026, 4.237, 6.667], [5.219, 6.426, 15.667], [5.389, 9.751, 11.839], [4.233, 2.712, 5.142], [9.656, 2.005, 13.272], [5.255, 3.833, 5.758], [8.366, 7.438, 13.741], [6.713, 0.798, 23.724], [7.364, 8.289, 15.192], [6.716, 4.298, 23.733], [1.462, 0.796, 23.724], [5.732, 9.814, 17.965], [2.758, 9.539, 23.355], [0.207, 9.174, 18.028], [6.773, 6.198, 19.643], [9.483, 2.546, 21.964], [5.49, 0.897, 20.072], [3.297, 2.209, 18.983], [3.755, 6.958, 16.184], [9.155, 7.798, 23.776], [6.761, 6.045, 21.772], [6.931, 2.351, 19.648], [5.637, 2.64, 17.883], [6.758, 9.548, 21.766], [1.506, 6.034, 19.71], [0.747, 0.766, 20.098], [0.226, 7.688, 20.156], [5.906, 4.223, 20.113], [6.762, 2.554, 21.77], [3.08, 9.885, 18.453], [9.772, 4.286, 17.781], [1.51, 6.042, 21.772], [2.76, 2.542, 23.358], [6.714, 7.799, 23.725], [6.83, 9.706, 19.66], [8.054, 0.73, 19.687], [8.009, 9.545, 23.35], [4.23, 9.541, 21.964], [0.096, 0.796, 22.25], [8.01, 2.544, 23.354], [8.547, 5.684, 18.886], [8.01, 6.045, 23.357], [2.759, 6.04, 23.359], [0.095, 7.795, 22.251], [3.903, 7.792, 23.782], [4.316, 0.835, 17.906], [3.908, 4.29, 23.784], [8.363, 4.794, 16.379], [5.344, 7.792, 22.254], [7.92, 8.083, 19.252], [4.232, 6.042, 21.971], [1.473, 2.591, 19.651], [1.462, 7.792, 23.727], [0.099, 4.295, 22.254], [2.807, 4.508, 19.831], [1.436, 9.386, 19.491], [9.155, 0.792, 23.775], [9.482, 9.546, 21.958], [5.187, 5.905, 18.425], [3.903, 0.787, 23.777], [1.512, 2.552, 21.771], [2.672, 7.533, 19.268], [0.205, 4.243, 20.019], [6.156, 9.943, 14.924], [6.954, 3.456, 16.409], [5.349, 4.294, 22.258], [0.52, 6.07, 17.901], [4.22, 4.139, 18.493], [3.431, 1.32, 16.258], [4.235, 2.545, 21.97], [1.508, 9.543, 21.768], [9.158, 4.293, 23.778], [5.344, 0.792, 22.252], [5.556, 7.89, 20.11], [9.539, 7.582, 18.186], [1.466, 4.295, 23.732], [8.121, 3.058, 18.147], [9.483, 6.045, 21.968], [9.366, 5.788, 14.773], [0.197, 4.332, 12.682], [10.222, 8.669, 13.584], [0.324, 4.399, 15.892], [0.867, -0.037, 13.322], [5.628, 4.275, 12.594], [8.822, 7.534, 16.38], [8.633, 9.981, 14.833], [0.612, 2.68, 17.843], [5.569, 4.822, 15.764], [5.116, 7.713, 12.146], [1.9, 5.958, 15.791], [4.432, 8.001, 18.11], [7.244, 1.873, 15.323], [3.55, 10.28, 13.979], [0.57, 7.163, 14.784], [6.174, 7.371, 16.602], [1.863, 2.772, 16.059]]}, "run_times": ["melt and quench of 2 cells with the learned potential PET-MAD, 64 runs (162 atoms): 2,003 to 5,338 s each on 4 vCPUs (AMD EPYC, Intel Xeon).", "r²SCAN relaxation, 128 runs (162 atoms): 145 to 901 s each on 16 vCPUs (AMD EPYC, Intel Xeon).", "HSE06 single point, 4 runs (162 atoms): 586 to 920 s each on 16 vCPUs (AMD EPYC, Intel Xeon)."]}